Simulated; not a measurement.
{"material": "amorphous SiO₂/largely crystalline HfO₂ with an oxide layer of 75% Ti and 25% Sn", "family": "dipole layers between amorphous silica and largely crystalline hafnia", "design": {"dopant": "Sn", "codopant": "Ti", "share": 75}, "added_cations_1e14_per_cm2": {"Sn": 1.81, "Ti": 5.44}, "method": "Learned potentials made this structure. NEP89 quenched the two films, and PET-MAD relaxed them, and then, with every mass set to 25 u, melted the middle of the stack at 5000 K, held it at 3200 K for 4.5 ps, cooled it to 1400 K in 9 ps and then to 100 K, and relaxed it. r²SCAN at 500 eV (PAW, Γ point, dipole correction) then relaxed it for up to 12 steps, towards 0.12 eV/Å. Atoms tagged 0 stayed where the potentials put them, and those tagged 2 moved as one body. The undoped stacks' and crystalline oxides' values were calculated beforehand in the DFT code, with the same PAW files. A threshold shift is the vacuum step of a blank, which is the same stack with a layer of HfO₂, less this stack's.", "check_against_measurements": "This method missed its check: for six elements, differences between mean shifts were 0.32 V off, where 0.25 was allowed and predicting no change gives 0.44. That supports a large change's direction, and not its size. The other quantities are unchecked. No measured shift was compared for Sn. Measured with Ti alone, in other stacks: about +0.25 V for 1 nm of its oxide (Maeng et al., Applied Physics Letters 96, 082905, 2010).", "limits": "There is no silicon channel, gate metal or fixed charge, and the layer was put at the interface by hand. The potentials have no explicit long-range electrostatics. PET-MAD's energies favour large dipoles more than r²SCAN's do, so it probably exaggerates differences between layers. The slab's free faces can set its gap. The melt's height is fixed by an assumed volume for each oxide, which the added thickness mostly repeats.", "note": "This is one small glass. Its step scatters from glass to glass by 0.6 to 1.2 V, depending on the layer, so only the mean of many is a prediction. A state's shares are as the DFT code divides it among the atoms, and another division would give other shares.", "zero_of_the_shifts": "The blank only adds HfO₂ to HfO₂, which should shift nothing, yet its vacuum step lies 0.26 ± 0.05 V from that of the stack with no layer, for an unknown cause. So the zero of these shifts is unsure by about that much, and those from the blank were mostly more negative than the measured ones. This layer's mean shift is negative from the blank and positive from the stack with no layer, so the calculation doesn't show which way it moves a threshold.", "threshold_shift_of_all_cells_V": {"mean": -0.15, "standard_error": 0.065, "cells": 123, "mean_from_the_stack_with_no_layer": 0.126}, "r2SCAN": {"vacuum_step_hafnia_less_silica_eV": -0.562, "slab_gap_eV": 2.142, "highest_filled_state_shares": {"Si": 0.0, "O": 0.96, "Hf": 0.04, "Ti": 0.0, "Sn": 0.0}, "lowest_empty_state_shares": {"Si": 0.01, "O": 0.45, "Hf": 0.02, "Ti": 0.2, "Sn": 0.32}, "threshold_shift_V": -1.233, "largest_force_left_eV_per_angstrom": 0.523, "dopants": {"Sn": {"effective_coordination_number": 4.99, "oxygen_bond_angstrom": 2.068, "share_of_its_oxygens_on_Si": 0.11, "share_of_its_oxygens_on_Hf": 0.67}, "Ti": {"effective_coordination_number": 4.16, "oxygen_bond_angstrom": 1.866, "share_of_its_oxygens_on_Si": 0.18, "share_of_its_oxygens_on_Hf": 0.64}}, "Si_O_Si_bridges": 45, "oxygens_on_one_Si": 6, "O_O_bonds": 0}, "structure_from_the_learned_potentials": {"cell_angstrom": [10.5, 10.5, 29.0], "elements": "Si O O Si O O Si O O O O O O O O O O O Si Si O Si O O O O Si Si O O Si O O Si Si O Si O Si Si O O O O Si Si O O O O O O O Si Si O O O Si Si Si O O Si O O O Si O O O Si O O O O Hf O O O O Hf O O O O Hf O O O O O O Hf O Hf O O Hf O O O O Hf Hf Hf Hf Hf O Hf Hf Hf Hf O Hf Hf Hf O Hf O O O O Hf O Hf O O O O O O O O O O Hf O O Hf O Hf O O Ti O O O O Sn O O Ti O O Ti O Sn O Ti O O O Ti O Ti O O", "tags": "001001101000110110010000100110111011001001111000011011011100100101110101111211211112112222121222212212221121211121221122111221112212122211222112111111111111111111111111", "positions_angstrom": [[9.808, 4.388, 6.009], [6.827, 3.411, 7.803], [8.853, 9.266, 11.604], [0.954, 9.727, 6.456], [6.502, 7.398, 5.46], [4.877, 6.827, 9.926], [3.015, 4.487, 9.149], [2.878, 5.903, 8.365], [8.38, 7.479, 9.809], [0.759, 0.532, 5.471], [5.803, 4.938, 6.012], [9.678, 7.114, 7.464], [5.288, 5.821, 12.418], [4.227, 0.57, 11.331], [9.866, 4.404, 7.624], [2.972, 8.38, 9.046], [10.085, 3.177, 10.275], [4.779, 7.23, 7.298], [6.358, 0.833, 6.444], [8.506, 0.256, 11.108], [8.28, 4.0, 5.615], [10.03, 7.358, 5.901], [0.396, 3.266, 5.516], [7.738, 0.859, 7.343], [6.119, 4.568, 10.188], [0.888, 8.255, 5.775], [6.811, 3.658, 6.206], [9.514, 8.052, 10.805], [2.057, 9.821, 11.062], [4.859, 0.7, 7.161], [0.134, 4.186, 9.09], [2.051, 7.16, 11.152], [6.96, 0.488, 11.48], [3.263, 0.778, 7.595], [5.815, 3.425, 9.075], [3.492, 4.775, 10.687], [3.914, 7.117, 8.641], [10.159, 9.804, 7.478], [5.626, 1.396, 11.256], [6.037, 6.415, 6.656], [4.265, 3.652, 8.622], [10.492, 2.986, 13.142], [5.9, 1.976, 9.763], [1.662, 3.678, 8.866], [4.964, 5.498, 10.883], [0.844, 1.93, 6.321], [7.196, 6.24, 7.814], [6.655, 10.052, 5.463], [10.175, 5.834, 5.335], [1.674, 1.846, 11.317], [0.308, 5.59, 9.892], [2.39, 1.992, 6.884], [0.274, 8.491, 9.852], [2.739, 0.747, 10.739], [7.415, 8.677, 5.858], [9.531, 1.229, 11.897], [1.878, 3.61, 15.642], [3.001, 0.971, 9.162], [9.21, 0.554, 7.99], [8.287, 7.394, 8.233], [0.16, 2.407, 11.626], [6.299, 2.237, 5.6], [8.869, 8.301, 5.213], [1.857, 8.47, 10.224], [10.222, 1.77, 7.521], [10.03, 6.971, 11.878], [5.637, 8.712, 12.919], [5.13, 5.279, 13.97], [7.6, 8.695, 7.5], [8.921, 0.419, 9.554], [2.43, 9.941, 7.125], [0.822, 6.1, 11.374], [10.483, 1.311, 15.425], [4.546, 6.523, 14.809], [4.743, 2.37, 15.978], [6.303, 9.06, 23.775], [8.316, 3.52, 19.701], [5.647, 0.734, 14.444], [2.805, 9.063, 23.777], [9.464, 5.254, 19.976], [7.486, 2.63, 13.461], [0.872, 4.67, 14.346], [10.194, 2.87, 20.108], [4.549, 6.658, 21.773], [8.365, 2.784, 15.774], [6.736, 6.441, 16.744], [4.548, 2.66, 23.349], [9.801, 6.622, 23.734], [1.051, 9.382, 21.964], [2.801, 3.808, 23.787], [6.513, 4.93, 20.138], [6.299, 1.367, 23.72], [2.764, 0.409, 20.061], [2.802, 10.497, 22.244], [1.044, 1.412, 21.764], [6.303, 10.498, 22.247], [4.547, 1.407, 21.764], [6.338, 0.246, 20.154], [9.803, 0.002, 22.25], [9.803, 9.065, 23.782], [0.283, 0.762, 17.824], [4.552, 9.38, 21.958], [8.052, 1.411, 21.768], [4.553, 7.914, 23.354], [0.961, 1.345, 19.621], [3.205, 3.213, 16.975], [1.049, 2.66, 23.354], [4.34, 0.324, 16.058], [6.296, 3.808, 23.777], [0.828, 4.606, 19.25], [8.093, 10.216, 19.24], [4.831, 7.111, 16.785], [8.054, 7.914, 23.354], [2.995, 7.916, 17.037], [6.3, 5.248, 22.253], [2.8, 5.249, 22.259], [4.546, 5.011, 19.363], [4.254, 3.948, 14.014], [1.052, 7.916, 23.359], [9.799, 1.369, 23.725], [5.33, 2.533, 12.326], [10.127, 3.573, 17.646], [9.586, 5.141, 14.901], [9.801, 5.252, 22.26], [8.055, 6.66, 21.772], [7.44, 6.471, 18.767], [9.862, 0.028, 20.146], [4.039, 5.101, 17.389], [8.052, 4.134, 21.967], [8.056, 9.383, 21.962], [2.713, 5.173, 20.12], [2.802, 6.621, 23.73], [8.322, 9.907, 17.245], [2.797, 1.366, 23.715], [1.051, 4.135, 21.972], [6.305, 6.618, 23.725], [8.036, 4.94, 16.047], [5.266, 8.92, 15.706], [4.547, 4.131, 21.962], [8.05, 2.662, 23.354], [9.799, 3.811, 23.786], [4.603, 1.082, 19.519], [0.39, 8.884, 16.333], [1.047, 6.663, 21.776], [9.476, 2.05, 17.113], [9.063, 6.813, 17.251], [8.379, 0.211, 14.161], [4.645, 2.983, 18.942], [7.854, 8.275, 19.324], [3.767, 8.325, 13.626], [1.296, 5.027, 12.411], [8.21, 1.803, 18.556], [5.714, 2.651, 14.132], [1.953, 2.98, 18.737], [1.572, 6.443, 15.038], [8.945, 1.892, 14.082], [6.501, 4.674, 14.664], [6.788, 9.503, 14.262], [7.724, 4.464, 18.015], [1.412, 7.221, 16.624], [8.109, 8.159, 14.931], [1.136, 5.948, 17.872], [2.635, 10.159, 15.051], [1.218, 0.212, 16.15], [4.99, 0.099, 17.896], [9.01, 8.443, 16.437], [5.369, 6.833, 18.789], [2.667, 1.156, 17.013]]}, "structure_after_r2SCAN": {"cell_angstrom": [10.5, 10.5, 29.0], "elements": "Si O O Si O O Si O O O O O O O O O O O Si Si O Si O O O O Si Si O O Si O O Si Si O Si O Si Si O O O O Si Si O O O O O O O Si Si O O O Si Si Si O O Si O O O Si O O O Si O O O O Hf O O O O Hf O O O O Hf O O O O O O Hf O Hf O O Hf O O O O Hf Hf Hf Hf Hf O Hf Hf Hf Hf O Hf Hf Hf O Hf O O O O Hf O Hf O O O O O O O O O O Hf O O Hf O Hf O O Ti O O O O Sn O O Ti O O Ti O Sn O Ti O O O Ti O Ti O O", "tags": "001001101000110110010000100110111011001001111000011011011100100101110101111211211112112222121222212212221121211121221122111221112212122211222112111111111111111111111111", "positions_angstrom": [[9.808, 4.388, 6.009], [6.827, 3.411, 7.803], [8.862, 9.3, 11.604], [0.954, 9.727, 6.456], [6.502, 7.398, 5.46], [4.896, 6.845, 9.917], [3.031, 4.498, 9.162], [2.878, 5.903, 8.365], [8.414, 7.507, 9.809], [0.759, 0.532, 5.471], [5.803, 4.938, 6.012], [9.678, 7.114, 7.464], [5.408, 5.845, 12.388], [4.265, 0.667, 11.362], [9.866, 4.404, 7.624], [2.987, 8.391, 9.053], [10.101, 3.256, 10.295], [4.779, 7.23, 7.298], [6.358, 0.833, 6.444], [8.54, 0.304, 11.12], [8.28, 4.0, 5.615], [10.03, 7.358, 5.901], [0.396, 3.266, 5.516], [7.738, 0.859, 7.343], [6.156, 4.581, 10.159], [0.888, 8.255, 5.775], [6.811, 3.658, 6.206], [9.547, 8.089, 10.801], [2.127, 9.863, 11.099], [4.859, 0.7, 7.161], [0.149, 4.232, 9.07], [2.083, 7.22, 11.188], [6.986, 0.512, 11.529], [3.263, 0.778, 7.595], [5.821, 3.432, 9.064], [3.546, 4.795, 10.691], [3.914, 7.117, 8.641], [10.159, 9.804, 7.478], [5.668, 1.46, 11.256], [6.037, 6.415, 6.656], [4.265, 3.652, 8.622], [10.578, 3.068, 13.139], [5.945, 1.984, 9.754], [1.671, 3.695, 8.894], [5.018, 5.519, 10.863], [0.844, 1.93, 6.321], [7.196, 6.24, 7.814], [6.655, 10.052, 5.463], [10.175, 5.834, 5.335], [1.713, 1.892, 11.311], [0.323, 5.68, 9.791], [2.39, 1.992, 6.884], [0.316, 8.56, 9.884], [2.786, 0.789, 10.748], [7.415, 8.677, 5.858], [9.592, 1.281, 11.906], [2.181, 3.898, 15.495], [3.024, 0.976, 9.168], [9.21, 0.554, 7.99], [8.287, 7.394, 8.233], [0.22, 2.485, 11.608], [6.299, 2.237, 5.6], [8.869, 8.301, 5.213], [1.908, 8.526, 10.25], [10.222, 1.77, 7.521], [10.066, 6.988, 11.859], [5.24, 8.669, 13.031], [5.446, 5.35, 13.94], [7.6, 8.695, 7.5], [8.93, 0.45, 9.568], [2.43, 9.941, 7.125], [0.845, 6.154, 11.266], [10.674, 1.258, 15.231], [4.838, 6.53, 14.884], [5.124, 2.398, 15.975], [6.68, 9.205, 23.648], [8.689, 3.618, 19.616], [5.706, 0.734, 14.26], [3.181, 9.208, 23.65], [9.811, 5.384, 19.773], [7.612, 2.638, 13.43], [1.123, 4.754, 14.122], [10.602, 3.023, 19.971], [4.926, 6.802, 21.645], [8.746, 2.952, 15.623], [7.01, 6.535, 16.729], [4.924, 2.804, 23.222], [10.178, 6.766, 23.607], [1.428, 9.527, 21.836], [3.178, 3.953, 23.659], [6.918, 4.975, 20.021], [6.675, 1.512, 23.592], [3.095, 0.546, 19.93], [3.178, 10.642, 22.116], [1.42, 1.557, 21.637], [6.68, 10.643, 22.12], [4.924, 1.552, 21.636], [6.712, 0.333, 19.99], [10.179, 0.146, 22.122], [10.18, 9.21, 23.654], [0.62, 0.79, 17.649], [4.929, 9.525, 21.831], [8.428, 1.556, 21.64], [4.93, 8.058, 23.226], [1.301, 1.441, 19.521], [3.509, 3.349, 16.783], [1.425, 2.804, 23.227], [4.555, 0.41, 15.968], [6.673, 3.953, 23.649], [1.199, 4.684, 19.095], [8.467, 10.297, 19.135], [5.12, 7.087, 16.964], [8.431, 8.059, 23.227], [3.18, 7.902, 16.644], [6.676, 5.393, 22.126], [3.177, 5.394, 22.132], [4.914, 4.999, 19.368], [4.54, 4.044, 14.144], [1.429, 8.061, 23.232], [10.176, 1.514, 23.597], [5.436, 2.653, 12.284], [10.513, 3.628, 17.507], [10.054, 5.464, 14.946], [10.178, 5.396, 22.133], [8.431, 6.805, 21.644], [7.848, 6.537, 18.746], [10.243, 0.155, 19.999], [4.37, 5.182, 17.375], [8.429, 4.279, 21.839], [8.432, 9.527, 21.834], [3.041, 5.236, 19.971], [3.178, 6.766, 23.603], [8.57, 9.984, 17.109], [3.174, 1.511, 23.587], [1.427, 4.28, 21.844], [6.681, 6.763, 23.597], [8.37, 5.118, 15.952], [5.428, 8.954, 15.704], [4.923, 4.276, 21.834], [8.426, 2.807, 23.226], [10.175, 3.956, 23.659], [4.954, 1.17, 19.463], [0.549, 8.864, 16.093], [1.424, 6.807, 21.649], [9.78, 2.169, 16.986], [9.335, 6.914, 17.088], [8.386, 0.203, 14.149], [5.017, 3.044, 18.862], [8.276, 8.36, 19.181], [3.806, 8.21, 14.34], [1.356, 4.969, 12.166], [8.602, 1.898, 18.446], [5.886, 2.658, 14.079], [2.328, 3.035, 18.506], [2.1, 6.812, 14.51], [9.064, 1.858, 14.012], [6.873, 4.866, 14.543], [6.769, 9.471, 14.097], [8.128, 4.556, 17.881], [1.57, 7.213, 16.318], [8.132, 8.156, 14.758], [1.465, 5.937, 17.555], [2.9, 9.922, 14.868], [1.336, 0.214, 16.026], [5.059, 0.149, 17.812], [9.126, 8.518, 16.231], [5.707, 6.89, 18.848], [2.811, 1.331, 16.447]]}, "run_times": ["melt and quench of 2 cells with the learned potential PET-MAD, 64 runs (168 atoms): 2,200 to 5,316 s each on 4 vCPUs (AMD EPYC, Intel Xeon).", "r²SCAN relaxation, 128 runs (168 atoms): 105 to 1,274 s each on 16 vCPUs (AMD EPYC, Intel Xeon).", "HSE06 single point, 4 runs (168 atoms): 670 to 1,073 s each on 16 vCPUs (AMD EPYC, Intel Xeon)."]}